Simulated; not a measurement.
{"layers_of": "SiCl", "formula": "SiCl", "series": "Only the coverage changes.", "face": "ZrSi₂(021)", "about": "Part of a network of reactions for the thermal atomic layer deposition of ZrSi2 on itself. The slab was cut from the crystal at rev-vdW-DF2's lattice (a = 3.698, b = 14.789, c = 3.674 Å), and is 8.9 Å thick, with its lowest 56% of atoms held and Si outermost. In rev-vdW-DF2 it had the lowest surface energy, by only 2.8%, of 36 endings of 9 low-index faces that aren't polar, each in its smallest cell, at chemical potentials midway between those of the film's equilibria with its two neighbouring solids. In rev-vdW-DF2's tests of this slab with Cl, CO and an adatom, a finer k-mesh than the energies' moved an energy of adsorption by up to 0.02 eV (1.3%), a wider cell (where the site was the same) by 0.03 eV (2.3%), and more held layers by 0.10 eV (7.1%), where the percentages are of those energies' mean size. By rev-vdW-DF2's static energies this ending would take up more Si even at the film's Si-poor limit, so a lone fragment here binds to a face that would probably be partly covered.", "method": "Plane-wave PAW DFT in our DFT code. rev-vdW-DF2 made the structures and vibrations, from starts that learned potentials proposed, and r²SCAN+rVV10, optB88-vdW and RPBE are single points on those structures. optB88-vdW is close kin to rev-vdW-DF2, so their agreement shows little. RPBE has no dispersion, so it binds large fragments too weakly, to the slab and to each other. A star marks what is adsorbed. Energies are electronic, with no zero-point energy unless they say so. PET-MAD ran with D3 dispersion. The slab is Zr18Si36, with its lowest 30 atoms held, in a cell of 0.92 nm² by 27.5 Å, with a dipole correction. Its k-mesh is 2×2 shifted for structures and 3×3 for energies, which are extrapolated from a Gaussian smearing of 0.2 eV. Each energy had a search for lower electronic states. rev-vdW-DF2's also tested for a magnet, and the other methods have spin only where it found one. Each layer is the lowest that was found with every copy whole and touching the slab, and with no atom of the slab over about 1.8 Å from its site. It has to repeat with the cell, so an order that doesn't fit is missed. Copies may not come within bonding distance, of about 1.25 single bonds, except by metal, Si or B atoms, or as bare P. Nothing here tests a layer against breaking up, or against a compound of the film.", "known_errors": ["Against 9 binding energies of H, O and small molecules on Ru, Rh and Ir, derived from measurements, the mean absolute error was 0.33 eV (29% of the mean size) in rev-vdW-DF2, 0.49 (43%) in r²SCAN+rVV10, 0.33 (29%) in optB88-vdW and 0.29 (25%) in RPBE. In rev-vdW-DF2, all of them were too strong. RPBE's error is mostly that of NH₃ and two alkanes, which it binds too weakly or not at all. In rev-vdW-DF2, 7 differences between them of over 0.2 eV (0.61 on average) were 25% off, and 100% had the right sign. So rev-vdW-DF2 missed our pass mark (0.2 eV and 25%, with differences under 50% off and 85% right in sign). Trends between faces are barely tested. No measured case had a halogen, a precursor or a large ligand, or was on Mo or a compound.", "Against the 7 densest layers seen in vacuum on Ru and Rh, the mean absolute error was 0.10 of a layer (17% of the mean size) in rev-vdW-DF2, 0.14 (23%) in r²SCAN+rVV10, 0.10 (17%) in optB88-vdW and 0.08 (14%) in RPBE. Ours end where one more molecule binds by under 30 kT, partly at assumed temperatures, and Cl's and Br's were 56% and 31% too dense in rev-vdW-DF2, though slow sticking may limit the measured ones. Against 2 measured falls of binding with coverage on Ru, the mean absolute error was 0.18 eV (41% of the mean size) in rev-vdW-DF2, 0.15 (34%) in r²SCAN+rVV10, 0.18 (40%) in optB88-vdW and 0.07 (16%) in RPBE. So rev-vdW-DF2 met our pass mark (20% in the layers, and 0.2 eV and 50% in the falls). No measured case was of a large ligand, or on Mo or a compound.", "For 42 random fragments and faces, a search twice as long from another seed differed by 0.010 eV a copy on average over 216 counts (4% of their mean change with coverage), and 0.24 at worst, where no atom of the slab had moved by over 0.8 Å. Where one had, it was 0.037 eV a copy on average over 69 counts (11% of their mean change with coverage), and 0.23 at worst.", "In 54 random cases with no spin in the narrower cells, VASP's r²SCAN+rVV10 gave the changes in a copy's mean energy with coverage within 0.011 eV of this program's on average (2.4% of their mean size), and 0.05 eV at worst."], "search": "At each count the learned potential PET-MAD began 80 to 96 relaxations, of ordered and random arrangements and of changes to the lowest. Another learned potential also ranked the lowest, with short anneals. DFT relaxed up to 4 of each count, and a lower one may exist.", "reaction": "SiH4(g) + HCl(g) → SiCl* + 2.5 H2(g)", "how_to_read": "A further copy's energy is the mean for those added since the row before. Structures have z from the clean slab's highest atom. Only the last listed copy vibrates, with everything else still, and it needn't be a typical one.", "clean_face_in_rev-vdW-DF2": {"sides_Å": [[9.95, 0.0], [-3.76, 9.21]], "repeats_of_its_smallest_cell": 3, "work_function_eV": 4.95, "highest_atoms_Å": "Si 7.22 1.83 -2.34; Si -0.66 4.90 -2.34; Si 1.40 7.97 -2.34; Si 4.32 6.01 -1.93; Si -3.57 9.08 -1.93; Si 2.26 2.94 -1.93; Zr 6.62 4.46 -1.29; Zr -1.27 7.53 -1.29; Zr 4.56 1.40 -1.29; Zr -0.40 2.49 -1.06; Zr 1.67 5.56 -1.06; Zr 3.73 8.63 -1.06; Si 3.88 4.08 -0.41; Si 5.93 7.15 -0.41; Si 1.81 1.01 -0.41; Si 7.02 1.96 0.00; Si -0.86 5.03 0.00; Si 1.20 8.10 0.00"}, "layers": [{"copies": 1, "per_nm²": 1.1, "each_further_copy_eV": {"rev-vdW-DF2": -1.72, "r²SCAN+rVV10": -1.76, "optB88-vdW": -1.6, "RPBE": -1.31, "range": "0.45 eV, 28% of their mean size (0.16 eV without RPBE)", "signs": "agree"}, "in_rev-vdW-DF2": {"copies_by_their_bonds": {"Si to 3 Si and 2 Zr": 1}, "bonds_to_the_slab_Å": {"Si–Si": "2.41 to 2.73", "Si–Zr": "2.94"}, "mean_bader_charge_e": -0.3, "work_function_eV": 5.09, "largest_move_of_a_slab_atom_Å": 0.17, "the_last_copy's_wavenumbers_cm-1": "56 67 155 184 274 501", "structure_Å": "Si 1.98 3.12 0.61; Cl 1.83 3.22 2.70"}}, {"copies": 2, "per_nm²": 2.2, "each_further_copy_eV": {"rev-vdW-DF2": -1.38, "r²SCAN+rVV10": -1.48, "optB88-vdW": -1.3, "RPBE": -0.95, "range": "0.53 eV, 41% of their mean size (0.18 eV without RPBE)", "signs": "agree"}, "mean_of_all_copies_eV": {"rev-vdW-DF2": -1.55, "r²SCAN+rVV10": -1.62, "optB88-vdW": -1.45, "RPBE": -1.13}, "in_rev-vdW-DF2": {"copies_by_their_bonds": {"Si to 2 Si and 2 Zr": 1, "Si to 3 Si and 2 Zr": 1}, "bonds_to_the_slab_Å": {"Si–Si": "2.25 to 2.72", "Si–Zr": "2.83 to 3.01"}, "to_the_nearest_other_copy_Å": "5.57", "mean_bader_charge_e": -0.35, "work_function_eV": 5.2, "largest_move_of_a_slab_atom_Å": 0.17, "the_last_copy_is_bonded": "Si to 3 Si and 2 Zr", "the_last_copy's_wavenumbers_cm-1": "55 68 154 188 282 504", "structure_Å": "Si 7.26 6.08 0.94; Cl 7.17 6.26 3.00; Si 2.05 3.08 0.60; Cl 1.87 3.20 2.68"}}, {"copies": 3, "per_nm²": 3.3, "each_further_copy_eV": {"rev-vdW-DF2": -1.49, "r²SCAN+rVV10": -1.61, "optB88-vdW": -1.46, "RPBE": -0.83, "range": "0.78 eV, 58% of their mean size (0.15 eV without RPBE)", "signs": "agree"}, "mean_of_all_copies_eV": {"rev-vdW-DF2": -1.53, "r²SCAN+rVV10": -1.62, "optB88-vdW": -1.45, "RPBE": -1.03}, "in_rev-vdW-DF2": {"copies_by_their_bonds": {"Si to 2 Si and 2 Zr": 3}, "bonds_to_the_slab_Å": {"Si–Si": "2.25 to 2.31", "Si–Zr": "2.87 to 2.88"}, "to_the_nearest_other_copy_Å": "3.69 to 3.70", "mean_bader_charge_e": -0.4, "work_function_eV": 5.18, "largest_move_of_a_slab_atom_Å": 0.11, "the_last_copy's_wavenumbers_cm-1": "71 75 118 181 353 546", "structure_Å": "Si 3.24 0.05 0.88; Cl 3.12 0.13 2.94; Si 7.36 6.19 0.88; Cl 7.25 6.27 2.94; Si 5.30 3.12 0.88; Cl 5.18 3.20 2.94"}}, {"copies": 4, "per_nm²": 4.4, "each_further_copy_eV": {"rev-vdW-DF2": -0.79, "r²SCAN+rVV10": -0.38, "optB88-vdW": -0.69, "RPBE": -0.31, "range": "0.48 eV, 88% of their mean size (0.41 eV without RPBE)", "signs": "agree"}, "mean_of_all_copies_eV": {"rev-vdW-DF2": -1.35, "r²SCAN+rVV10": -1.31, "optB88-vdW": -1.26, "RPBE": -0.85}, "in_rev-vdW-DF2": {"copies_by_their_bonds": {"Si to 2 Si and 1 Zr": 2, "Si to 1 Si and 2 Zr": 1, "Si to 3 Si and 2 Zr": 1}, "bonds_to_the_slab_Å": {"Si–Si": "2.37 to 2.75", "Si–Zr": "2.78 to 3.11"}, "to_the_nearest_other_copy_Å": "2.37 to 3.77", "contacts_of_bonding_length_between_copies": {"Si–Si": 2}, "mean_bader_charge_e": -0.22, "work_function_eV": 5.51, "largest_move_of_a_slab_atom_Å": 0.17, "the_last_copy_is_bonded": "Si to 2 Si and 1 Zr", "the_last_copy's_wavenumbers_cm-1": "46 64 157 237 289 496", "structure_Å": "Si 7.82 8.16 1.26; Cl 7.66 6.90 2.92; Si 5.95 9.63 0.96; Cl 5.50 10.60 2.77; Si 4.13 6.09 0.64; Cl 3.96 6.18 2.71; Si -0.28 9.65 1.28; Cl 0.40 10.68 2.97"}}, {"copies": 5, "per_nm²": 5.5, "each_further_copy_eV": {"rev-vdW-DF2": -1.35, "r²SCAN+rVV10": -1.39, "optB88-vdW": -1.37, "RPBE": -0.61, "range": "0.78 eV, 66% of their mean size (0.04 eV without RPBE)", "signs": "agree"}, "mean_of_all_copies_eV": {"rev-vdW-DF2": -1.35, "r²SCAN+rVV10": -1.32, "optB88-vdW": -1.28, "RPBE": -0.8}, "in_rev-vdW-DF2": {"copies_by_their_bonds": {"Si to 2 Si and 1 Zr": 2, "Si to 3 Si and 2 Zr": 1, "Si to 1 Si and 1 Zr": 1, "Si to 1 Si and 2 Zr": 1}, "bonds_to_the_slab_Å": {"Si–Si": "2.35 to 2.83", "Si–Zr": "2.70 to 3.19"}, "to_the_nearest_other_copy_Å": "2.34 to 3.73", "contacts_of_bonding_length_between_copies": {"Si–Si": 3}, "mean_bader_charge_e": -0.17, "work_function_eV": 5.54, "largest_move_of_a_slab_atom_Å": 0.24, "the_last_copy_is_bonded": "Si to 2 Si and 1 Zr", "the_last_copy's_wavenumbers_cm-1": "71 72 167 255 285 506", "structure_Å": "Si 2.07 3.07 0.63; Cl 1.99 3.24 2.70; Si 7.19 5.67 1.26; Cl 6.65 4.69 3.02; Si 5.38 8.28 1.41; Cl 4.24 7.30 2.84; Si 8.74 1.37 1.20; Cl 8.46 1.82 3.21; Si -2.23 7.99 1.36; Cl -1.14 8.62 3.03"}}, {"copies": 6, "per_nm²": 6.6, "each_further_copy_eV": {"rev-vdW-DF2": -1.01, "r²SCAN+rVV10": -0.94, "optB88-vdW": -1.03, "RPBE": -0.26, "range": "0.77 eV, 95% of their mean size (0.09 eV without RPBE)", "signs": "agree"}, "mean_of_all_copies_eV": {"rev-vdW-DF2": -1.29, "r²SCAN+rVV10": -1.26, "optB88-vdW": -1.24, "RPBE": -0.71}, "in_rev-vdW-DF2": {"copies_by_their_bonds": {"Si to 1 Si and 1 Zr": 3, "Si to 3 Si and 2 Zr": 1, "Si to 2 Si and 1 Zr": 1, "Si to 1 Si and 2 Zr": 1}, "bonds_to_the_slab_Å": {"Si–Si": "2.34 to 2.84", "Si–Zr": "2.62 to 3.31"}, "to_the_nearest_other_copy_Å": "2.35 to 3.41", "contacts_of_bonding_length_between_copies": {"Si–Si": 4}, "mean_bader_charge_e": -0.13, "work_function_eV": 5.43, "largest_move_of_a_slab_atom_Å": 0.3, "the_last_copy_is_bonded": "Si to 1 Si and 1 Zr", "the_last_copy's_wavenumbers_cm-1": "58 104 157 262 358 523", "structure_Å": "Si 2.00 3.16 0.61; Cl 1.83 3.57 2.64; Si -2.21 8.65 1.58; Cl -1.31 9.49 3.27; Si 6.44 4.93 1.26; Cl 5.44 4.04 2.84; Si 5.38 8.33 1.44; Cl 4.45 7.42 3.05; Si 8.67 1.43 1.19; Cl 8.39 2.00 3.18; Si -1.71 6.34 1.82; Cl -0.58 6.05 3.52"}}, {"copies": 7, "per_nm²": 7.6, "each_further_copy_eV": {"rev-vdW-DF2": -1.0, "r²SCAN+rVV10": -0.95, "optB88-vdW": -0.89, "RPBE": 0.08, "range": "1.08 eV, 148% of their mean size (0.11 eV without RPBE)", "signs": "differ, but only by RPBE's"}, "mean_of_all_copies_eV": {"rev-vdW-DF2": -1.25, "r²SCAN+rVV10": -1.22, "optB88-vdW": -1.19, "RPBE": -0.6}, "in_rev-vdW-DF2": {"copies_by_their_bonds": {"Si to 1 Si and 2 Zr": 3, "Si to 1 Si and 1 Zr": 2, "Si to 2 Si and 1 Zr": 2}, "bonds_to_the_slab_Å": {"Si–Si": "2.29 to 2.60", "Si–Zr": "2.69 to 3.09"}, "to_the_nearest_other_copy_Å": "2.33 to 2.44", "contacts_of_bonding_length_between_copies": {"Si–Si": 5}, "mean_bader_charge_e": -0.18, "work_function_eV": 5.36, "largest_move_of_a_slab_atom_Å": 0.25, "the_last_copy_is_bonded": "Si to 2 Si and 1 Zr", "the_last_copy's_wavenumbers_cm-1": "70 121 178 219 293 543", "structure_Å": "Si 4.99 7.91 1.35; Cl 5.30 7.39 3.32; Si 0.59 3.79 1.18; Cl -0.04 4.24 3.13; Si -1.19 8.32 1.20; Cl -1.47 7.42 3.04; Si 2.70 7.10 1.20; Cl 1.94 7.61 3.08; Si 8.73 1.09 1.18; Cl 8.08 1.50 3.13; Si 2.81 4.66 1.35; Cl 3.40 4.58 3.33; Si 3.87 1.04 1.20; Cl 4.60 1.63 3.03"}}, {"copies": 8, "per_nm²": 8.7, "each_further_copy_eV": {"rev-vdW-DF2": -0.57, "r²SCAN+rVV10": -0.49, "optB88-vdW": -0.51, "RPBE": 0.43, "range": "1.00 eV, 200% of their mean size (0.08 eV without RPBE)", "signs": "differ, but only by RPBE's"}, "mean_of_all_copies_eV": {"rev-vdW-DF2": -1.17, "r²SCAN+rVV10": -1.12, "optB88-vdW": -1.1, "RPBE": -0.47}, "in_rev-vdW-DF2": {"copies_by_their_bonds": {"Si to 1 Si and 2 Zr": 3, "Si to 2 Si and 1 Zr": 3, "Si to 1 Si and 1 Zr": 2}, "bonds_to_the_slab_Å": {"Si–Si": "2.29 to 2.59", "Si–Zr": "2.57 to 3.08"}, "to_the_nearest_other_copy_Å": "2.32 to 3.36", "contacts_of_bonding_length_between_copies": {"Si–Si": 5}, "mean_bader_charge_e": -0.17, "work_function_eV": 5.25, "largest_move_of_a_slab_atom_Å": 0.28, "the_last_copy_is_bonded": "Si to 2 Si and 1 Zr", "the_last_copy's_wavenumbers_cm-1": "73 117 181 213 296 541", "structure_Å": "Si 5.03 7.88 1.37; Cl 5.25 7.40 3.38; Si 0.69 3.72 1.18; Cl 0.13 4.12 3.17; Si -1.19 8.31 1.21; Cl -1.50 7.48 3.07; Si 2.71 7.09 1.20; Cl 1.92 7.62 3.06; Si 8.83 1.03 1.18; Cl 8.24 1.39 3.17; Si 7.05 4.17 1.06; Cl 6.72 4.39 3.05; Si 2.86 4.64 1.37; Cl 3.38 4.62 3.38; Si 3.87 1.03 1.21; Cl 4.52 1.63 3.07"}}, {"copies": 9, "per_nm²": 9.8, "each_further_copy_eV": {"rev-vdW-DF2": -0.47, "r²SCAN+rVV10": -0.29, "optB88-vdW": -0.42, "RPBE": 0.46, "range": "0.93 eV, 227% of their mean size (0.18 eV without RPBE)", "signs": "differ, but only by RPBE's"}, "mean_of_all_copies_eV": {"rev-vdW-DF2": -1.09, "r²SCAN+rVV10": -1.03, "optB88-vdW": -1.03, "RPBE": -0.37}, "in_rev-vdW-DF2": {"copies_by_their_bonds": {"Si to 1 Si and 1 Zr": 3, "Si to 2 Si and 1 Zr": 2, "Si to 1 Si and 2 Zr": 2, "Si to 3 Si and 1 Zr": 1, "Si to 1 Si": 1}, "bonds_to_the_slab_Å": {"Si–Si": "2.29 to 2.91", "Si–Zr": "2.58 to 3.02"}, "to_the_nearest_other_copy_Å": "2.33 to 3.21", "contacts_of_bonding_length_between_copies": {"Si–Si": 8}, "mean_bader_charge_e": -0.13, "work_function_eV": 5.55, "largest_move_of_a_slab_atom_Å": 0.32, "the_last_copy_is_bonded": "Si to 1 Si and 1 Zr", "the_last_copy's_wavenumbers_cm-1": "110 145 157 291 310 425", "structure_Å": "Si 7.20 4.18 1.06; Cl 6.91 4.21 3.06; Si 2.61 6.95 1.25; Cl 2.01 7.33 3.20; Si -1.75 8.08 1.22; Cl -1.25 6.86 2.84; Si 4.04 1.08 1.31; Cl 5.27 1.39 2.95; Si 4.96 7.79 1.39; Cl 5.39 7.30 3.34; Si 8.78 1.00 1.19; Cl 8.39 1.25 3.23; Si 1.91 0.91 2.34; Cl 2.06 0.75 4.40; Si 2.74 4.38 1.33; Cl 3.63 4.40 3.20; Si 0.90 2.85 1.47; Cl 0.26 3.92 3.20"}}], "denser_layers": "With 10 copies PET-MAD's relaxations left no such layer: a copy broke up (31 starts); one of the slab's atoms left its site (1 start). DFT didn't try that count. So the last row is where the search ended, and a real layer may saturate before or after it.", "unevenness": "In rev-vdW-DF2 these counts lie above patches of a thinner and a denser layer: 4 (0.28 eV a cell). Either the copies gather into islands, or the cell or the search missed a lower arrangement.", "whether_the_methods_agree_on_further_copies": {"margin_eV": 0.05, "on_each_member's_sign": {"agree": 6, "disagree": 3}, "on_each_pair's_order": {"agree": 29, "disagree": 4, "too_close_to_tell": 3}}, "run_times": ["a search for a fragment's layers with the learned potential PET-MAD (78 atoms): 2,075 s on 16 vCPUs (Intel Xeon).", "anneals by molecular dynamics, and relaxations with a learned potential, and not DFT, 9 runs (56 to 72 atoms): 26 to 98 s each on one shared H100.", "relaxations with a learned potential, and not DFT, 9 runs (56 to 72 atoms): 1 to 2 s each on one shared H100.", "rev-vdW-DF2 relaxation of a slab in our DFT code, 37 runs (54 to 72 atoms): 18 to 218 s each on 16 vCPUs (AMD EPYC, Intel Xeon).", "rev-vdW-DF2 single point on a slab in our DFT code, with a search for lower electronic states, 11 runs (54 to 72 atoms): 10 to 591 s each on 16 vCPUs (AMD EPYC, Intel Xeon).", "r²SCAN+rVV10 single point on a slab in our DFT code, with a search for lower electronic states, 10 runs (54 to 72 atoms): 53 to 238 s each on 16 vCPUs (AMD EPYC, Intel Xeon).", "optB88-vdW single point on a slab in our DFT code, with a search for lower electronic states, 10 runs (54 to 72 atoms): 24 to 83 s each on 16 vCPUs (AMD EPYC, Intel Xeon).", "RPBE single point on a slab in our DFT code, with a search for lower electronic states, 10 runs (54 to 72 atoms): 17 to 46 s each on 16 vCPUs (AMD EPYC, Intel Xeon).", "rev-vdW-DF2 force constants of an adsorbate by finite differences in our DFT code, 9 runs (56 to 72 atoms): 107 to 196 s each on 16 vCPUs (AMD EPYC, Intel Xeon)."]}